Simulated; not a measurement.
{"formula": "Ti4SnN2Se", "space_group": "P-6m2", "property": "orbital make-up of the electronic states", "method": {"name": "r²SCAN, with Löwdin's projections of the states", "program": "our DFT code", "known_error": "In our tests on 61 crystals, our DFT code and VASP agreed within 0.05 eV on a centre and 1 point on a share nine times in ten, but another choice of orbitals often changes a share by 10 to 60% of itself, and typically moves a centre by 0.1 eV, or by 0.3 for an early metal's d and 0.7 for a metal's p."}, "notes": ["Our DFT code projects the states on free atoms' orbitals, made orthogonal by Löwdin's method, and our own script averages over energy, so counts and shares are approximate.", "A shell's centre is the mean energy of the middle 80% of its filled states, over all its element's atoms, and its marks are the means around their 10% and 90% points. Its count includes its share of the bonds, so a formally empty shell has one too.", "What a shell has below the lowest energy that is counted, as in the 2s bands of N, O and F, is left out, so its count can be short.", "Energies are from the Fermi level, and states are counted down to −12 eV, or −17 for Sn 5s. A shell may have gaps between its marks, so its centre is a mean and needn't be a level. Weight in a distant band can pull a mark far out, and the centre too.", "Densities of states are of both spins, and are converged to about 5%, except beside narrow peaks and in dips. Those at the Fermi level are averaged over about 0.1 eV, so beside a steep edge they take in its tail.", "The rest of the states lies in shells that aren't named, such as most elements' outer s, or in no orbital, as between the atoms. Most metals' empty p shells aren't projected on, so their neighbours' counts and shares take in part of that weight.", "These states are calculated without spin–orbit coupling, which would split Se 4p and Sn 5p."], "values": {"filled_shells": {"Ti 3d": {"electrons_per_atom": 2.8, "centre_eV": -2.77, "lower_mark_eV": -6.2, "upper_mark_eV": -0.3}, "Sn 5s": {"electrons_per_atom": 1.5, "centre_eV": -7.83, "lower_mark_eV": -10.7, "upper_mark_eV": -3.6}, "Sn 5p": {"electrons_per_atom": 2.9, "centre_eV": -3.54, "lower_mark_eV": -8.1, "upper_mark_eV": -1.4}, "N 2p": {"electrons_per_atom": 4.2, "centre_eV": -5.59, "lower_mark_eV": -6.8, "upper_mark_eV": -4.5}, "Se 4p": {"electrons_per_atom": 4.5, "centre_eV": -4.98, "lower_mark_eV": -7.2, "upper_mark_eV": -2.4}}, "states_at_the_fermi_level_per_eV_per_atom": 0.52, "mean_states_per_eV_per_atom_in_ranges_from_the_fermi_level": {"−1.5 to 0 eV": 0.39, "−0.3 to 0 eV": 0.54, "0 to 0.3 eV": 0.5, "0 to 1.5 eV": 0.75}, "shares_at_the_fermi_level_percent": {"Ti 3d": 85, "Sn 5p": 6, "N 2p": 3, "Se 4p": 3, "Sn 5s": 1, "the rest": 3}, "states_at_the_fermi_level_per_eV_per_atom_of_its_element": {"Ti 3d": 0.89, "Sn 5s": 0.036, "Sn 5p": 0.23, "N 2p": 0.059, "Se 4p": 0.11}}, "structure": {"cell": {"a": 3.212, "c": 12.379}, "sites": [["Ti", "2g", 0, 0, 0.3509], ["Ti", "2h", "1/3", "2/3", 0.1858], ["Sn", "1a", 0, 0, 0], ["N", "2i", "2/3", "1/3", 0.2675], ["Se", "1d", "1/3", "2/3", 0.5]], "relaxed_in": "r²SCAN", "starting_structure": "a calculated one from the Open Quantum Materials Database"}, "ground_state": {"method": "r²SCAN", "program": "our DFT code", "energy_above_hull_meV_per_atom": 43, "magnetic_order": "none"}, "notes_on_the_results": {"notes": ["Within 1.5 eV of the Fermi level the density of states, per eV and atom and averaged over about 0.1 eV, is highest (1.12) at +1.20 eV. Within 1.5 eV of the Fermi level it is lowest (0.21) at −0.90 eV."]}, "run_times": {"this_property": ["Our DFT code, r²SCAN single point with density of states (8 atoms, 507 k-points, 3,456-point k-mesh for the density of states): 57 s on 4 vCPUs (AMD EPYC)."]}}